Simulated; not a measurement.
{"formula": "ZrRuRhIn", "space_group": "F-43m", "property": "plasma frequency and Fermi velocity", "method": {"name": "r²SCAN", "program": "The DFT code and BoltzTraP2 26.3.1", "known_error": "In our tests on 28 metals, its plasma frequencies missed the measured ones by 13% in the median and were mostly too high, most of all in the magnets Fe and FeSn, at 1.7 and 2.6 times the measured."}, "notes": ["BoltzTraP2 interpolated the bands from 256 irreducible k-points. The sums over the Fermi surface are at 300 K, without spin–orbit coupling. The plasma frequency is Drude's, unscreened. All electrons are taken to have one mean free path λ, which isn't calculated. Correlations that make electrons heavier are left out."], "values": {"plasma_frequency_eV": 1.93, "rms_fermi_velocity_1e5_m_per_s": 5.11, "resistivity_times_mean_free_path_1e-16_ohm_m2": 72.2}, "structure": {"cell": {"a": 6.449}, "sites": [["Zr", "4a", 0, 0, 0], ["Ru", "4c", 0.25, 0.25, 0.25], ["Rh", "4d", 0.75, 0.75, 0.75], ["In", "4b", 0.5, 0.5, 0.5]], "relaxed_in": "r²SCAN", "starting_structure": "a calculated one from the Alexandria database"}, "ground_state": {"method": "r²SCAN", "program": "dft", "energy_above_hull_meV_per_atom": 0, "magnetic_order": "none"}, "notes_on_the_results": {"notes": ["On their own k-mesh, these sums have 0.091 states per eV and atom at the Fermi level."]}, "run_times": {"this_property": ["r²SCAN single point with band energies, 5 runs (4 atoms, 9×9×9 k-mesh): from 8 s (bands at 47 k-points) to 19 s (bands at 320 k-points) on 4 vCPUs (AMD EPYC), summing to 63 s.", "BoltzTraP2, band interpolation and Boltzmann transport, 3 runs (4 atoms, 5 bands): from 7 s (47 irreducible k-points) to 8 s (120 irreducible k-points) on 4 vCPUs (Intel Xeon), summing to 22 s.", "Together these used 5.7 vCPU-minutes."]}}